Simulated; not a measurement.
{"defect": "a vacancy of O", "passivant": "H", "place": "0.6 Å into the amorphous SiO₂ from interface 1, orthorhombic Hf₀.₅Zr₀.₅O₂(100) under amorphous SiO₂", "stack": "orthorhombic Hf₀.₅Zr₀.₅O₂(100) on amorphous SiO₂", "series": ["the passivants of one O vacancy (at O145, a vacancy of O) in a stack of orthorhombic Hf₀.₅Zr₀.₅O₂(100) on amorphous SiO₂, by the passivant", "H at the O vacancy of amorphous SiO₂ in a stack of orthorhombic Hf₀.₅Zr₀.₅O₂(100) on amorphous SiO₂, by its depth at interface 1, orthorhombic Hf₀.₅Zr₀.₅O₂(100) under amorphous SiO₂"], "model": "The clean cell has 261 atoms and is 11.3 × 11.3 Å in the plane. It repeats 13 Å of orthorhombic Hf₀.₅Zr₀.₅O₂ and 13 Å of amorphous SiO₂, with no vacuum. The periodic stack has 13 Å of orthorhombic Hf₀.₅Zr₀.₅O₂(100), at its own lattice, and 13 Å of amorphous SiO₂, with two abrupt interfaces and no hydrogen. The crystal's longest axis is normal to the interfaces, so it is polarised along them, and not across them. The glass was melted and quenched between the crystal's faces, with springs to keep the crystal whole, on the learned potential NEP89, and then annealed on the learned potential PET-MAD, while a restraint kept the layers from polarising along the normal. This one was chosen from 8 that r²SCAN relaxed, by their energies, gaps, built-in fields and odd coordinations. It was made with Hf, of which Zr then replaced half, in an ordered pattern. r²SCAN aged it by keeping whichever of 252 local disturbances lowered it, and relaxed its atoms and its period. It is one model of many possible local structures.", "method": "Plane-wave PAW DFT in our DFT code, with waves that fade out about a cutoff of 510 eV and end at 561, the one k-point (¼, ¼, ¼) and 0.01 eV of Gaussian smearing. The meta-GGA r²SCAN and the screened hybrid HSE06 each relaxed all the atoms, at a fixed lattice. The learned potential PET-MAD, which knows no charge, relaxed 94 starts of the bare defect and 44 with the passivant, and proposed their forms. Rough neutral single points, and then the relaxed states' orbitals, suggested which charges could be stable with the Fermi level between about -0.5 and 6.9 eV on HSE06's scale below. No charge past ±4 was tried, nor past ±2 in a cell that differs from the clean one only by an O atom or an added H. r²SCAN relaxed the likeliest forms, and any that were built by rule, with the charge +2, +1 or 0 when bare and +3, +2, +1, 0 or −1 with the passivant. In each charge that the bare defect or the passivated one held, it also relaxed any new form among the lowest two that another learned potential found from those forms and 32 or more distortions. For the bare and the passivated defect that search had two rounds, whose starts and forms are counted together, repeats included. The second had more and other distortions, and handed up to twice as many forms to r²SCAN. HSE06 relaxed the lowest of them, and further starts. Each charge's lowest state was then solved again with a free spin and a search for lower electronic states. A charge counts only if it stays at the defect, and its periodic images are removed by this study's own solution of Komsa and Pasquarello's model for layered dielectrics. The single points are only of the charges that HSE06 holds. So small a cell can't show a shallow level. A layer's band edges are calculated apart, in the same functional on a k-mesh, and lined up by the potential at its inner atoms. They are the bulk material's, and lack a thin layer's confinement, though a monolayer's are those of the lone sheet. A crystal's have r²SCAN's shift from spin–orbit coupling, which nothing else has, and a glass's lie in the tails of its bands. No energy has vibrations or temperature.", "known_errors": "Against 10 measured activation energies of H₂'s reaction with dangling bonds and of the H's loss, with zero-point terms, HSE06 was 0.35 eV off on average (16% of their size). That missed our marks, but beat predicting no change between like cases. The others' mean misses were: HISS 0.36 eV (17%), r²SCAN 0.39 eV (18%). At the Si and Ge of a channel, its barriers counted from H₂ in the gas were on average 0.33 eV too low (21%), and its energies to free an H atom 0.48 eV too high (18%). Some of the measured barriers count from H₂ dissolved in the oxide, which could move that first error by 0.1 eV (6%) either way. Those are all in Si, SiGe, SiC or SiO₂, and no other material's, passivant's or step's energy was checked. r²SCAN's anharmonic X–H stretches were on average 2.6% from 12 measured ones, some of them on free surfaces. That failed our check, as it did no better between like cases than predicting no change. Against 10 measured levels of dangling bonds at Si and SiC under SiO₂, HSE06 was 0.58 eV off on average (28% of the gap). That failed our check, as it did no better between like cases than predicting no change. On Si its +1/0 levels were on average 0.31 eV too low (28%), and its 0/−1 levels 0.13 eV too high (12%). On SiC those of a C adatom over a second-layer C, which may not be the measured centre, were 2.01 eV too high (62%). Against 46 measured levels of main-group defects in bulk crystals, placed in the middle of such stacks' channels, HSE06 gave a value for 43, and was 0.13 eV off on average (7% of the gap). That missed our marks, but beat predicting no change between like cases. Against 24 measured levels of transition metals placed likewise, HSE06 was 0.18 eV off on average (13% of the gap). That passed our check. Against 9 measured levels in insulators, which are less surely assigned, HSE06 gave a value for 7, and was 0.54 eV off on average (8% of the insulator's calculated gap), mostly too low. That missed our marks, but beat predicting no change between like cases. Against 36 measured valence offsets at insulators, HSE06 was 0.73 eV off on average (36% of their size), mostly too low. That missed our marks, but beat predicting no change between like cases. HSE06's isotropic hyperfine couplings were a median of 22% from 9 measured ones. That missed our marks, but beat predicting no change between like cases. A 4×4 k-mesh moved r²SCAN's formation energies of seven defects by up to 0.03 eV (about 1%) in a stack on Si that is 12 Å wide, and a Si vacancy's by 0.18 eV (about 5%) in one of 11 Å. The search for forms had one round unless the method says two, and it can miss a lower one, above all in a glass. After one round, a harder search put some charge over 0.1 eV lower in r²SCAN in 18 of 70 random defects, by 0.55 eV on average (19% of those formation energies) and up to 1.3. After two, a third round did so in 8 of 50 others, by 0.47 eV on average (23% of those formation energies) and up to 1.0. A state with fewer than two unpaired electrons had our DFT code's light search for lower electronic states, and its standard one lowered none of 180 such states. In 139 defects, VASP's r²SCAN levels on the same structures differed by 0.02 eV on average (0.8% of the first layer's HSE06 gap). In 73 cases drawn at random, a wider search from another seed found a passivated form over 0.1 eV lower in r²SCAN for 21, by up to 3.44 eV (74% of its binding energy). In 69 cases, VASP's r²SCAN binding energy on the same structures differed by 0.03 eV on average (0.5%).", "notes": ["In HSE06's charge +3 the passivant has left the vacancy's neighbours, and bonds only to O250. That charge's energies and levels are those of the open vacancy with the passivant beside it.", "In HSE06's charge 0 the passivant is beyond a covalent bond's length from every atom of the stack.", "The lone interstitial: In HSE06's charge +1 it brings the new bond O124–H262. In HSE06's charge −1 it brings the new bonds Zr2–H262 and Si174–H262.", "At a level outside the gap of orthorhombic Hf₀.₅Zr₀.₅O₂, one of the two charges would in time give its carrier to those bands. It stays at the defect here, since this thin cell's gap is wider or its own atoms hold it.", "Bare: In HSE06 these atoms have left their sites in the clean stack, by up to 2.1 Å: in charge +2, O135. The energies and levels of such a charge include that rearrangement.", "Bare: The defect may have further levels in its own layer's wider gap, since a charge whose orbital lies in the bands of orthorhombic Hf₀.₅Zr₀.₅O₂ can't be kept on it here.", "With the passivant: In HSE06 these atoms have left their sites in the clean stack, by up to 2.1 Å: in charge +3, O135. The energies and levels of such a charge include that rearrangement.", "With the passivant: In HSE06's charge +3 the stack has rebonded well beyond the defect, and an atom over 5 Å away has moved by over 1 Å. Its energy and levels include that rearrangement.", "With the passivant: The defect may have further levels in its own layer's wider gap, since a charge whose orbital lies in the bands of orthorhombic Hf₀.₅Zr₀.₅O₂ can't be kept on it here.", "The interstitial H that some binding energies count from isn't at the named place in every charge. In HSE06 its charge +1 lies 0.4 Å into the orthorhombic Hf₀.₅Zr₀.₅O₂ and its charge −1 lies 0.4 Å into the amorphous SiO₂."], "conventions": "Edges, levels and orbitals count from each functional's own valence edge of orthorhombic Hf₀.₅Zr₀.₅O₂, where that layer comes nearest to the bare defect, though a lone interstitial inside that layer counts from the edge at its own place. A built-in field makes that edge vary with depth, which moves any energy that changes the charge. A binding energy is what it takes to remove the passivant, and a reaction energy is negative where passivation gives energy off. An energy at an edge or at mid-gap has the Fermi level there in orthorhombic Hf₀.₅Zr₀.₅O₂, and each defect in its lowest held charge. Atoms keep their numbers in the clean stack, added ones follow those, and z runs across the layers. Each near atom is at its periodic image nearest the defect, so a bond may cross the cell's edge. An IAO charge is an atom's charge in our DFT code's intrinsic atomic orbitals.", "band_edges_eV": {"HSE06": {"orthorhombic Hf₀.₅Zr₀.₅O₂": {"valence": 0.0, "conduction": 5.57}, "amorphous SiO₂": {"valence": -0.55, "conduction": 6.92}}, "HISS": {"orthorhombic Hf₀.₅Zr₀.₅O₂": {"valence": 0.0, "conduction": 6.44}, "amorphous SiO₂": {"valence": -0.59, "conduction": 7.95}}, "TASK": {"orthorhombic Hf₀.₅Zr₀.₅O₂": {"valence": 0.0, "conduction": 5.2}, "amorphous SiO₂": {"valence": -0.54, "conduction": 7.95}}, "r²SCAN": {"orthorhombic Hf₀.₅Zr₀.₅O₂": {"valence": 0.0, "conduction": 4.45}, "amorphous SiO₂": {"valence": -0.46, "conduction": 5.91}}, "G₀W₀ from HSE06, in the bulk crystal, on HSE06's scale, with no like correction to the defect's levels": {"known_error": "G₀W₀'s edges aren't shown to be better than the hybrids'. It has no vertex terms or vibrations, its gap of Si is 1.41 eV, or 26% over the 1.12 measured at room temperature, and a start from r²SCAN made seven crystals' gaps 6 to 15% narrower.", "orthorhombic Hf₀.₅Zr₀.₅O₂": {"valence": -0.77, "conduction": 5.62}}}, "binding_energy_eV": {"against a free H atom": {"with both in charge +1": {"HSE06": 4.1, "HISS": 4.2, "r²SCAN": 4.13}, "at the valence edge": {"HSE06": 5.1, "HISS": 5.7, "r²SCAN": 4.34}, "at mid-gap": {"HSE06": 2.31, "HISS": 2.48, "r²SCAN": 2.11}, "at the conduction edge": {"HSE06": 2.77, "HISS": 3.02, "r²SCAN": 2.61}}, "against interstitial H, as found at one place 2.8 Å into the amorphous SiO₂": {"at the valence edge, where HSE06 gives that the charge +1": {"HSE06": -0.18, "r²SCAN": -0.19}, "at mid-gap, where HSE06 gives that the charge +1": {"HSE06": -0.18, "r²SCAN": -0.19}, "at the conduction edge, where HSE06 gives that the charge −1": {"HSE06": -0.26, "r²SCAN": -0.17}}}, "reaction_energy_at_mid-gap_eV": {"exchanging atoms with H₂ molecules": {"HSE06": -0.05, "HISS": -0.22, "r²SCAN": 0.22}}, "effect on the gap of orthorhombic Hf₀.₅Zr₀.₅O₂": {"bare, it has a deep level in the gap; with the passivant, it has a deep level in the gap, but in charge +3 the passivant has left the vacancy": ["HSE06", "HISS", "TASK", "r²SCAN"]}, "lowest_held_charges_as_the_Fermi_level_rises_through_that_gap": {"bare": {"HSE06": ["+2", "0"], "HISS": ["+2", "0"], "TASK": ["+2", "0"], "r²SCAN": ["+2", "0"]}, "passivated": {"HSE06": ["+3", "+1", "−1"], "HISS": ["+3", "+1", "−1"], "TASK": ["+3", "+1", "−1"], "r²SCAN": ["+3", "+1", "−1"]}}, "charge_transition_levels_eV": {"bare": {"+2/+1, which are never the lowest together in HSE06": {"HSE06": 5.61, "HISS": 6.26, "TASK": 5.52, "r²SCAN": 4.62}, "+2/0": {"HSE06": 4.19, "HISS": 4.89, "TASK": 3.93, "r²SCAN": 3.35}, "+1/0, which are never the lowest together in HSE06": {"HSE06": 2.77, "HISS": 3.52, "TASK": 2.33, "r²SCAN": 2.07}}, "passivated": {"+3/+1": {"HSE06": 3.3, "HISS": 3.88, "TASK": 2.85, "r²SCAN": 2.41}, "+1/0, which are never the lowest together in HSE06": {"HSE06": 7.0, "HISS": 7.82, "TASK": 6.96}, "+1/−1": {"HSE06": 4.84, "HISS": 5.57, "TASK": 4.33, "r²SCAN": 4.02}, "0/−1, which are never the lowest together in HSE06": {"HSE06": 2.67, "HISS": 3.31, "TASK": 1.71}}}, "agreement_of_the_functionals": {"spread_of_the_binding_energy_at_mid-gap": "0.37 eV, or 16% of HSE06's binding energy", "all_give_the_reaction_with_the_elements_one_sign": false}, "bare_at_mid-gap_in_HSE06": [{"charge": "+2", "net_spin_moment_mu_B": 0, "atoms": [{"atom": "Si154", "bonds_angstrom": {"O141": 1.589, "O237": 1.618, "O135": 1.62, "O242": 1.641}, "bond_angles_degrees": [98.0, 104.8, 110.7, 111.0, 113.3, 117.8], "iao_charge": 1.78, "iao_charge_in_the_clean_stack": 1.77}, {"atom": "Hf48", "bonds_angstrom": {"O197": 1.943, "O118": 1.988, "O128": 2.005, "O241": 2.107, "O107": 2.161}, "iao_charge": 1.6, "iao_charge_in_the_clean_stack": 1.65}, {"atom": "Zr34", "bonds_angstrom": {"O100": 1.991, "O73": 2.045, "O84": 2.06, "O55": 2.071, "O105": 2.176, "O70": 2.234}, "iao_charge": 1.6, "iao_charge_in_the_clean_stack": 1.6}, {"atom": "O115", "bonds_angstrom": {"Zr43": 1.985, "Hf49": 2.146, "Hf38": 2.334}, "bond_angles_degrees": [101.3, 127.2, 130.0], "iao_charge": -0.8, "iao_charge_in_the_clean_stack": -0.81}, {"atom": "Zr42", "bonds_angstrom": {"O243": 1.936, "O130": 2.06, "O132": 2.096, "O118": 2.127, "O106": 2.189, "O98": 2.227}, "iao_charge": 1.64, "iao_charge_in_the_clean_stack": 1.64}, {"atom": "O197", "bonds_angstrom": {"Si175": 1.615, "Hf48": 1.943}, "bond_angles_degrees": [146.5], "iao_charge": -0.83, "iao_charge_in_the_clean_stack": -0.84}, {"atom": "Hf46", "bonds_angstrom": {"O243": 1.964, "O117": 2.037, "O121": 2.05, "O225": 2.073, "O233": 2.163, "O103": 2.447}, "iao_charge": 1.6, "iao_charge_in_the_clean_stack": 1.56}, {"atom": "O98", "bonds_angstrom": {"Zr31": 2.046, "Hf37": 2.077, "Zr42": 2.227}, "bond_angles_degrees": [107.4, 124.0, 128.3], "iao_charge": -0.79, "iao_charge_in_the_clean_stack": -0.81}], "distances_across_the_defect_angstrom": {"Si154–Hf48": 4.36}, "new_bonds_angstrom": {"Hf49–O250": 2.23, "O135–Si154": 1.62, "O135–Si169": 1.62, "Si159–O205": 1.64}, "broken_bonds_angstrom": {"Zr34–O115": 3.19, "Zr42–O197": 3.48, "Hf46–O98": 2.9, "Hf49–O205": 3.5, "Hf50–O135": 3.2, "O135–Si159": 3.38, "Si169–O242": 2.75}, "largest_move_of_a_host_atom_angstrom": {"within 5 Å": 2.1, "beyond": 0.8}, "included_correction_for_periodic_images_eV": 0.1}], "passivated_in_HSE06": [{"charge": "+3", "net_spin_moment_mu_B": 0, "atoms": [{"atom": "H262", "bonds_angstrom": {"O250": 0.969}, "iao_charge": 0.43}, {"atom": "Zr34", "bonds_angstrom": {"O100": 2.005, "O73": 2.042, "O55": 2.055, "O84": 2.058, "O105": 2.189, "O70": 2.235}, "iao_charge": 1.61, "iao_charge_in_the_clean_stack": 1.6}, {"atom": "O115", "bonds_angstrom": {"Zr43": 1.996, "Hf49": 2.075, "Hf38": 2.372}, "bond_angles_degrees": [100.6, 128.2, 129.7], "iao_charge": -0.79, "iao_charge_in_the_clean_stack": -0.81}, {"atom": "Zr42", "bonds_angstrom": {"O243": 1.941, "O130": 2.051, "O118": 2.121, "O132": 2.16, "O106": 2.171, "O98": 2.192}, "iao_charge": 1.65, "iao_charge_in_the_clean_stack": 1.64}, {"atom": "O197", "bonds_angstrom": {"Si175": 1.598, "Hf48": 1.966}, "bond_angles_degrees": [151.3], "iao_charge": -0.85, "iao_charge_in_the_clean_stack": -0.84}, {"atom": "Hf46", "bonds_angstrom": {"O243": 1.962, "O117": 2.037, "O121": 2.043, "O225": 2.078, "O233": 2.186, "O103": 2.497}, "iao_charge": 1.61, "iao_charge_in_the_clean_stack": 1.56}, {"atom": "O98", "bonds_angstrom": {"Zr31": 2.058, "Hf37": 2.088, "Zr42": 2.192}, "bond_angles_degrees": [107.9, 124.5, 127.0], "iao_charge": -0.79, "iao_charge_in_the_clean_stack": -0.81}, {"atom": "Hf49", "bonds_angstrom": {"O137": 1.933, "O126": 2.027, "O229": 2.029, "O115": 2.075, "O132": 2.359, "O250": 2.461}, "iao_charge": 1.61, "iao_charge_in_the_clean_stack": 1.63}], "new_bonds_angstrom": {"Hf49–O250": 2.46, "O135–Si154": 1.62, "O135–Si169": 1.62, "Si159–O205": 1.64, "O250–H262": 0.97}, "broken_bonds_angstrom": {"Zr34–O115": 3.18, "Zr42–O197": 3.49, "Hf46–O98": 2.89, "Hf49–O205": 3.42, "Hf50–O135": 3.22, "O135–Si159": 3.37, "Si169–O242": 2.76}, "largest_move_of_a_host_atom_angstrom": {"within 5 Å": 2.12, "beyond": 1.08}, "included_correction_for_periodic_images_eV": 0.3, "near_atoms_angstrom": {"O237": [-1.48, 0.38, 1.11], "O239": [1.85, 1.16, 0.94], "O197": [0.28, -2.42, -0.49], "Si159": [-1.67, 1.88, 0.55], "Si154": [-2.35, -0.89, 0.63], "Hf48": [1.15, -1.36, -1.91], "O205": [-0.26, 2.62, 0.17], "O147": [1.41, 1.72, -1.52], "Si187": [1.33, 2.37, 0.01], "O128": [-0.25, -0.19, -2.72], "O242": [-2.33, -1.14, -0.99], "O196": [-2.21, 1.62, -0.98], "O241": [2.75, -0.83, -0.67], "O240": [0.08, -1.31, 2.72], "Zr43": [-0.41, 1.9, -2.4], "Si165": [3.18, 0.42, 0.34], "Si175": [-0.25, -3.81, 0.1], "O250": [-1.86, -3.85, -0.49], "O105": [-2.11, 1.38, -3.6], "O118": [1.44, -3.03, -2.95], "H262": [-2.52, -4.02, 0.21], "O115": [-0.7, 3.85, -2.71], "O132": [0.3, -5.05, -0.79], "O137": [-3.14, 4.04, -1.58], "O233": [-4.48, -2.77, -1.08], "O229": [-2.06, 5.14, 0.47], "O121": [4.36, -2.26, -2.75], "O130": [2.15, 4.42, -2.83], "Hf49": [-1.64, 5.26, -1.52], "Zr42": [1.9, -4.97, -2.24], "O243": [3.52, -4.51, -1.27], "Hf37": [3.02, -2.62, -4.52], "O126": [-2.6, -4.77, -2.76], "Hf38": [0.78, 4.23, -4.53], "Zr34": [-2.62, 2.92, -5.07], "O106": [0.29, -5.31, -3.65], "O103": [-4.32, -3.18, -3.64], "O70": [-1.83, 1.16, -6.2], "O73": [-0.79, 3.58, -5.72], "Hf46": [5.24, -3.95, -2.02], "O98": [3.21, -4.62, -3.96], "O100": [-3.68, 4.36, -4.16], "O84": [-4.23, 1.74, -5.55], "O225": [-5.29, -5.44, -0.8], "Zr31": [4.27, 5.24, -4.97], "O55": [-3.07, 4.01, -6.76], "O117": [-5.59, -5.37, -3.4]}}, {"charge": "+1", "net_spin_moment_mu_B": 0, "atoms": [{"atom": "H262", "bonds_angstrom": {"Si154": 1.468}, "iao_charge": -0.2}], "new_bonds_angstrom": {"Si154–H262": 1.47}, "largest_move_of_a_host_atom_angstrom": {"within 5 Å": 0.34, "beyond": 0.13}, "included_correction_for_periodic_images_eV": 0.03}, {"charge": "0", "net_spin_moment_mu_B": 1, "atoms": [{"atom": "H262", "bonds_angstrom": {}, "iao_charge": 0.03}, {"atom": "Zr42", "bonds_angstrom": {"O243": 1.925, "O130": 2.087, "O132": 2.102, "O118": 2.201, "O106": 2.219, "O98": 2.354, "O199": 2.503}, "iao_charge": 1.63, "iao_charge_in_the_clean_stack": 1.64}, {"atom": "O197", "bonds_angstrom": {"Si175": 1.595, "Hf48": 1.946}, "bond_angles_degrees": [144.2], "iao_charge": -0.84, "iao_charge_in_the_clean_stack": -0.84}, {"atom": "Si169", "bonds_angstrom": {"O254": 1.62, "O214": 1.645, "O233": 1.652, "Si154": 2.27}, "bond_angles_degrees": [100.4, 103.4, 103.6, 109.4, 117.9, 119.0], "iao_charge": 1.3, "iao_charge_in_the_clean_stack": 1.77}, {"atom": "O242", "bonds_angstrom": {"Si154": 1.662, "Zr44": 2.166, "Hf50": 2.408}, "bond_angles_degrees": [104.6, 106.2, 126.6], "iao_charge": -0.9, "iao_charge_in_the_clean_stack": -0.88}], "new_bonds_angstrom": {"Zr31–O130": 2.7, "Zr42–O199": 2.5, "Hf49–O250": 2.25, "Si154–Si169": 2.27}, "broken_bonds_angstrom": {"Zr42–O197": 3.59, "Si169–O242": 2.61}, "largest_move_of_a_host_atom_angstrom": {"within 5 Å": 1.21, "beyond": 0.92}, "hirshfeld_spins": {"H262": 0.68}, "hyperfine_couplings_MHz": [{"atom": "H262", "isotope": "H-1", "isotropic": 1419.9, "principal_values": [1416.9, 1418.2, 1424.4]}, {"atom": "O197", "isotope": "O-17", "isotropic": -24.0, "principal_values": [-34.1, -19.0, -18.9]}, {"atom": "O196", "isotope": "O-17", "isotropic": -12.2, "principal_values": [-20.2, -8.3, -8.2]}, {"atom": "O241", "isotope": "O-17", "isotropic": -9.1, "principal_values": [-16.5, -5.4, -5.3]}], "localised_orbitals": [{"eV": 0.17, "spin": "up", "filling": 1.0, "share_on_the_near_atoms": 0.74, "largest_shares": {"H262": 0.42, "O196": 0.1, "O197": 0.09}}, {"eV": 5.29, "spin": "down", "filling": 0.0, "share_on_the_near_atoms": 0.89, "largest_shares": {"H262": 0.57}}], "included_correction_for_periodic_images_eV": 0.0}, {"charge": "−1", "net_spin_moment_mu_B": 0, "atoms": [{"atom": "H262", "bonds_angstrom": {"Hf48": 1.857}, "iao_charge": -0.34}, {"atom": "Si169", "bonds_angstrom": {"O254": 1.628, "O214": 1.645, "O233": 1.656, "Si154": 2.264}, "bond_angles_degrees": [100.6, 102.9, 103.1, 110.4, 116.8, 119.6], "iao_charge": 1.29, "iao_charge_in_the_clean_stack": 1.77}, {"atom": "O242", "bonds_angstrom": {"Si154": 1.665, "Zr44": 2.145, "Hf50": 2.295}, "bond_angles_degrees": [108.2, 111.1, 127.0], "iao_charge": -0.87, "iao_charge_in_the_clean_stack": -0.88}], "new_bonds_angstrom": {"Hf48–H262": 1.86, "Si154–Si169": 2.26}, "broken_bonds_angstrom": {"Si169–O242": 2.5}, "largest_move_of_a_host_atom_angstrom": {"within 5 Å": 1.13, "beyond": 0.95}, "localised_orbitals": [{"eV": 1.18, "spin": "both", "filling": 1.0, "share_on_the_near_atoms": 0.56, "largest_shares": {"Si169": 0.21, "Si154": 0.2, "O242": 0.18, "O254": 0.08}}, {"eV": 1.73, "spin": "both", "filling": 1.0, "share_on_the_near_atoms": 0.88, "largest_shares": {"H262": 0.6, "Hf48": 0.09}}], "included_correction_for_periodic_images_eV": 0.04}], "hydrogen's_vibrations_in_r²SCAN": {"charge": "+3", "stretches_with_only_that_bond's_atoms_moving_per_cm": [{"bond": "O250–H262", "length_angstrom": 0.973, "with_H": {"harmonic": 3639, "anharmonic_fundamental": 3457}, "with_D": {"harmonic": 2649, "anharmonic_fundamental": 2552}}], "harmonic_modes_of_its_H_with_all_other_atoms_held_per_cm": [520, 1003, 3532], "their_zero_point_energy_eV": {"H": 0.313, "D": 0.222}}, "higher_forms_with_the_passivant": {"charge +3": {"HSE06": [{"eV_higher": 0.11, "net_spin_moment_mu_B": 0, "new_bonds_angstrom": {"Hf49–O250": 2.21, "O128–H262": 1.02, "O135–Si154": 1.62, "O135–Si169": 1.62, "Si159–O205": 1.65}, "broken_bonds_angstrom": {"Zr33–O118": 2.93, "Zr34–O115": 3.28, "Zr42–O197": 3.46, "Hf46–O98": 2.91, "Hf49–O205": 3.5, "Hf50–O135": 3.14, "O135–Si159": 3.32, "Si169–O242": 2.86}}], "r²SCAN": [{"eV_higher": 0.1, "net_spin_moment_mu_B": 0, "new_bonds_angstrom": {"Hf49–O250": 2.33, "O135–Si154": 1.62, "O135–Si169": 1.62, "Si159–O205": 1.65, "O197–H262": 0.97}, "broken_bonds_angstrom": {"Zr34–O115": 3.05, "Zr42–O197": 3.47, "Hf46–O98": 2.99, "Hf49–O205": 3.47, "Hf50–O135": 3.18, "O135–Si159": 3.37, "Si169–O242": 2.82}}, {"eV_higher": 0.22, "net_spin_moment_mu_B": 0, "new_bonds_angstrom": {"Hf49–O250": 2.23, "O135–Si154": 1.61, "O135–Si169": 1.62, "Si159–O205": 1.65, "O242–H262": 1.04}, "broken_bonds_angstrom": {"Zr34–O115": 3.13, "Zr42–O197": 3.37, "Hf46–O98": 2.97, "Hf49–O205": 3.43, "Hf50–O135": 3.12, "Hf50–O242": 2.83, "O135–Si159": 3.27, "Si169–O242": 2.98}}]}, "charge +1": {"r²SCAN": [{"eV_higher": 1.51, "net_spin_moment_mu_B": 0, "new_bonds_angstrom": {"Zr31–O130": 2.74, "Zr42–O199": 2.5, "Hf49–O250": 2.26, "Si154–Si169": 2.3, "O242–H262": 0.98}, "broken_bonds_angstrom": {"Zr42–O197": 3.67, "Si169–O242": 2.74}}, {"eV_higher": 1.6, "net_spin_moment_mu_B": 0, "new_bonds_angstrom": {"Zr31–O130": 2.77, "Zr42–O199": 2.48, "Hf49–O250": 2.25, "O128–H262": 1.01, "Si154–Si169": 2.28}, "broken_bonds_angstrom": {"Zr42–O197": 3.65, "Si169–O242": 2.71}}]}, "charge −1": {"r²SCAN": [{"eV_higher": 0.35, "net_spin_moment_mu_B": 0, "new_bonds_angstrom": {"Zr31–O130": 2.68, "Zr42–O199": 2.39, "Si154–H262": 1.45}, "broken_bonds_angstrom": {"Zr41–O241": 3.42}}, {"eV_higher": 0.68, "net_spin_moment_mu_B": 0, "new_bonds_angstrom": {"Zr42–O199": 2.5, "Si154–H262": 1.46}}, {"eV_higher": 0.89, "net_spin_moment_mu_B": 0, "new_bonds_angstrom": {"Hf48–O250": 2.35, "Si154–Si169": 2.4, "Si154–H262": 1.54}, "broken_bonds_angstrom": {"Hf46–O98": 3.03, "Si169–O242": 2.33}}]}}, "charges_tried_and_not_held_with_the_passivant": {"HSE06": {"+2": "an electron lay in the stack's own empty states, wholly or in part"}, "r²SCAN": {"+2": "the charge or a change of bonds went elsewhere in the stack"}}, "run_times": ["r²SCAN relaxation in our DFT code, 62 runs (260 to 262 atoms): 140 to 1,984 s each on 16 vCPUs (AMD EPYC, AMD EPYC 9755, Intel Xeon, Intel Xeon 6975P-C, Intel Xeon Platinum 8488C).", "search of the defect's forms with the learned potential PET-MAD, 6 runs (260 to 262 atoms): 199 to 911 s each on 16 vCPUs (AMD EPYC, Intel Xeon).", "r²SCAN single point with a search for lower states in our DFT code, 8 runs (261 to 262 atoms): 239 to 1,394 s each on 16 vCPUs (AMD EPYC, Intel Xeon).", "r²SCAN rough single points on the proposed forms in our DFT code, 13 runs (260 to 262 atoms): 33 to 487 s each on 16 vCPUs (AMD EPYC, Intel Xeon).", "relaxations with a learned potential, and not DFT, 19 runs (260 to 262 atoms): 7 to 24 s each on one shared H100.", "r²SCAN relaxation in our DFT code, 11 runs (260 to 261 atoms): 15 to 37 s each on one H100.", "r²SCAN single point with a search for lower states in our DFT code, 5 runs (260 to 261 atoms): 16 to 26 s each on one H100.", "HSE06 relaxation in our DFT code, 3 runs (261 to 262 atoms): 552 to 1,864 s each on 16 vCPUs (AMD EPYC, Intel Xeon).", "HSE06 single point with a search for lower states in our DFT code, 4 runs (261 to 262 atoms): 48 to 51 s each on one H200.", "HSE06 relaxation in our DFT code, 10 runs (260 to 261 atoms): 21 to 67 s each on one H100.", "HSE06 single point with a search for lower states in our DFT code, 3 runs (260 atoms): 49 to 54 s each on one H100.", "HISS single point with a search for lower states in our DFT code, 4 runs (260 to 261 atoms): 76 to 101 s each on one H100.", "TASK single point with a search for lower states in our DFT code, 3 runs (260 atoms): 16 to 26 s each on one H100.", "TASK single point with a search for lower states in our DFT code, 5 runs (261 atoms): 261 to 1,167 s each on 16 vCPUs (AMD EPYC, Intel Xeon).", "HSE06 single point with a search for lower states in our DFT code, 4 runs (261 atoms): 868 to 2,005 s each on 32 vCPUs (AMD EPYC).", "HISS single point with a search for lower states in our DFT code, 4 runs (261 atoms): 1,238 to 2,230 s each on 32 vCPUs (AMD EPYC, Intel Xeon).", "r²SCAN displacements of hydrogen in our DFT code (261 atoms): 1,050 s on 16 vCPUs (Intel Xeon).", "HSE06 relaxation in our DFT code (262 atoms): 53 s on one H200."]}